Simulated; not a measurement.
{"formula": "CrNbF6", "space_group": "P-1", "property": "electric field gradients and quadrupole couplings", "method": {"name": "r²SCAN+U (U = 1 eV on Cr)", "program": "dft", "known_error": "In our tests on 74 crystals, none a known magnet or with a U, 83 quadrupole couplings lay typically 10% from the measured ones, but small ones can be far off, and in four salts with nearly degenerate d orbitals Fe's Mössbauer splittings were mostly 1.6 to 3 times too large."}, "notes": ["The gradients are for atoms at rest. Vzz is the tensor's principal value of largest size. A coupling is the size of eQVzz/h, for the isotope's tabulated quadrupole moment Q (Stone, IAEA, INDC(NDS)-0833, 2021). A site's number counts its element's sites in the structure's order.", "The gradients are those of the magnetic state, whose order, uneven filling of the orbitals or slight distortion can give a site a gradient or an asymmetry that the structure's symmetry forbids. Where it makes a site's atoms differ, the largest is given. An NQR line leaves out the hyperfine field of that order, which would split it.", "The remaining notes are on the crystal's structure and ground state.", "r²SCAN+U can choose the wrong magnetic order, or give one to a crystal that really has none."], "caution": "The crystal's structure or ground state is in some doubt; see the notes after the results.", "values": {"sites": {"Cr": {"Vzz_1e21_V_per_m2": -5.28, "asymmetry": 0.23, "isotope": "53Cr", "quadrupole_coupling_size_MHz": 19.2, "highest_NQR_line_MHz": 9.66}, "Nb": {"Vzz_1e21_V_per_m2": 4.62, "asymmetry": 0.11, "Vzz_axis": "at 16° to its shortest bond (to F)", "isotope": "93Nb", "quadrupole_coupling_size_MHz": 35.8, "highest_NQR_line_MHz": 5.95}, "F1": {"Vzz_1e21_V_per_m2": 8.95, "asymmetry": 0.27}, "F2": {"Vzz_1e21_V_per_m2": 9.05, "asymmetry": 0.47}, "F3": {"Vzz_1e21_V_per_m2": 3.93, "asymmetry": 0.23}}}, "structure": {"cell": {"a": 5.174, "b": 5.203, "c": 5.565, "alpha": 63.89, "beta": 89.95, "gamma": 62.65}, "sites": [["Cr", "1a", 0, 0, 0], ["Nb", "1f", 0.5, 0, 0.5], ["F", "2i", 0.1294, 0.1121, 0.2578], ["F", "2i", 0.2542, 0.1207, 0.7571], ["F", "2i", 0.4065, 0.4499, 0.2747]], "relaxed_in": "r²SCAN+U (U = 1 eV on Cr)", "starting_structure": "a calculated one from the Alexandria database"}, "ground_state": {"method": "r²SCAN+U", "program": "dft", "energy_above_hull_meV_per_atom": 30, "magnetic_order": "antiferromagnetic", "kind_of_order_is_decided_in_this_method": false}, "notes_on_the_results": {"notes": ["By Löwdin's projections, Nb's d orbitals hold 2.88 electrons, and dxy + dx²−y² − (dxz + dyz)/2 − dz² is +0.60, with z along the axis of Vzz. These counts move charge from anions to cations, so they compare only between sites with like neighbours, and to about 0.03 electron. A positive imbalance makes Vzz more positive, but uneven p orbitals, which aren't counted, often outweigh it.", "The remaining notes are on the crystal's structure and ground state.", "The magnetic order is undecided, since the lowest states are too close to rank with confidence.", "The gap depends on the order: in r²SCAN+U and on the same k-points, another state, with a net moment of 5.0 μB per formula unit, has a gap that is 0.15 eV narrower.", "The electrons with a U may settle in several states, and this is the lowest that a search found in this cell.", "The crystal has moments on Nb, which has no U, and in our tests on such compounds the gap in r²SCAN+U was typically a third of HSE06's."]}, "run_times": {"this_property": ["r²SCAN+U single point with electric field gradients (16 atoms, 196 k-points, spin-polarised): 40 s on 16 vCPUs (AMD EPYC).", "r²SCAN+U single point (16 atoms, 196 k-points, spin-polarised): 53 s on 16 vCPUs (AMD EPYC).", "Together these used 25 vCPU-minutes."]}}